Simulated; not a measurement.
{"series": "Interstitial He at the dislocations of Si", "what_changes": "the dislocation", "about": "These values are gathered from the members' own records, and the series may have further members that aren't given here. A pair of members is compared in the methods that have both. The methods disagree on it if two put it in opposite orders, each by more than any stated margin, and it's otherwise too close to tell if one is within that margin. Signs are counted likewise. A percentage is null where the mean size is within the margin. Agreement between methods doesn't show that they're right.", "quantities": [{"quantity": "the binding energy at the best place found, with the Fermi level at mid-gap unless a note says otherwise, in eV (positive for attraction)", "methods_and_checks": ["Plane-wave PAW DFT, on periodic arrays of dislocations 1 to 4 nm apart. r²SCAN relaxed the structures, and the other methods are single points. This kind of calculation missed its small check against measurements. In Si, r²SCAN binds neutral O 44% and neutral B 90% more strongly than measured, and neutral Au 53% more weakly, though measurements average over sites. A weaker check of sites, mostly against images of nitride alloys, passed with 9 of 10: in eight cases in GaN, AlN and diamond (four from one experiment) r²SCAN puts the solute on the observed side of the core, as its size alone would, and in GaN it picks the dislocation that gathers more Al, but not the one that gathers more Mg. Binding energies in other hosts, and the charge levels, are unchecked."], "members": [{"member": "30° Shockley partial", "r²SCAN": 0.71, "HSE06": 0.68, "dielectric-dependent r²SCAN hybrid": 0.71}, {"member": "90° Shockley partial (double period)", "r²SCAN": 0.56, "HSE06": 0.53, "dielectric-dependent r²SCAN hybrid": 0.56}, {"member": "90° Shockley partial (single period)", "note": "Its record lists doubts.", "r²SCAN": 0.39, "HSE06": 0.38, "dielectric-dependent r²SCAN hybrid": 0.39}, {"member": "Frank partial of interstitial type", "r²SCAN": 0.39, "HSE06": 0.37, "dielectric-dependent r²SCAN hybrid": 0.39}, {"member": "Frank partial of vacancy type", "r²SCAN": 0.42, "HSE06": 0.4, "dielectric-dependent r²SCAN hybrid": 0.42}, {"member": "perfect 60° dislocation (glide set)", "note": "In r²SCAN the clean cell would itself take up charge at that Fermi level, so the neutral line isn't the true reference there.", "r²SCAN": 0.8, "HSE06": 0.76, "dielectric-dependent r²SCAN hybrid": 0.8}, {"member": "Lomer edge dislocation", "note": "Its record lists doubts.", "r²SCAN": 0.7, "HSE06": 0.66, "dielectric-dependent r²SCAN hybrid": 0.69}, {"member": "perfect screw dislocation (glide set)", "note": "Its record lists doubts.", "r²SCAN": 0.65, "HSE06": 0.61, "dielectric-dependent r²SCAN hybrid": 0.65}], "agreement": {"margin": 0.03, "all methods": {"on_each_member's_sign": {"agree": 8, "disagree": 0}, "on_each_pair's_order": {"agree": 24, "disagree": 0, "too_close_to_tell": 4}}, "HSE06 against r²SCAN": {"on_each_member's_sign": {"agree": 8, "disagree": 0}, "on_each_pair's_order": {"agree": 24, "disagree": 0, "too_close_to_tell": 4}, "mean_difference": -0.0287, "mean_absolute_difference_as_percent_of_the_mean_size": 5.0, "mean_absolute_difference_in_changes_between_members_as_percent_of_their_mean_size": 6.9}, "dielectric-dependent r²SCAN hybrid against r²SCAN": {"on_each_member's_sign": {"agree": 8, "disagree": 0}, "on_each_pair's_order": {"agree": 24, "disagree": 0, "too_close_to_tell": 4}, "mean_difference": -0.00125, "mean_absolute_difference_as_percent_of_the_mean_size": 0.2, "mean_absolute_difference_in_changes_between_members_as_percent_of_their_mean_size": 1.3}}}]}